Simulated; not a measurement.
{"what": "the O 1s and Hf 4f XPS lines at a defect", "defect": "a dangling bond on O, backed by one Hf", "place": "2.0 Å into the amorphous HfO₂ from interface 1, monolayer WS₂ under amorphous HfO₂", "stack": "amorphous HfO₂ on monolayer WS₂", "series": ["XPS lines: the dangling bonds of one stack, in a stack of amorphous HfO₂ on monolayer WS₂", "XPS lines: the dangling bond left at site 194 in a stack of amorphous HfO₂ on monolayer MoS₂, and in stacks of the same bonding, by the sheet's metal"], "model": "The clean cell has 198 atoms and is 12.7 × 11.0 Å in the plane. It repeats 6 Å of monolayer WS₂ and 13 Å of amorphous HfO₂, with no vacuum. The periodic stack alternates unstrained monolayer WS₂ with amorphous HfO₂, whose outermost O atoms are 11 Å apart, across van der Waals gaps. One S atom has a weak bond of 2.9 Å to an exposed Hf. The oxide's faces have 2.9 hydroxyl groups per nm². The oxide was melted and quenched alone, between flat walls, on the learned potential NEP89, and then annealed on the learned potential PET-MAD, while a restraint kept the film from polarising along the normal. This one was chosen from 8 that r²SCAN+rVV10 relaxed, by their energies, gaps, built-in fields and odd coordinations. It was made with Mo, of which W then replaced all. r²SCAN+rVV10 aged it by keeping whichever of 294 local disturbances lowered it without ordering the glass further, and relaxed its atoms and its period. It is one model of many possible local structures.", "method": "XPS binding energies by ΔSCF in VASP 6.6.1, with plane waves to 420 eV and PAW potentials, in the screened hybrid HSE06, the meta-GGA r²SCAN and the GGA PBEsol, each self-consistent. A binding energy is the total energy with one core electron taken from one atom, less the ground state's, with the atoms held. The valence electrons relax about the hole. The hole is spherical and has no spin, and the other core electrons are frozen, so there are no multiplets, spin–orbit splittings, satellites or widths. The structures were relaxed beforehand in our DFT code's HSE06 with D3(BJ). The runs have the one k-point (¼, ¼, ¼). The electron leaves the cell, and the hole's periodic images are removed by this study's own solution of Komsa and Pasquarello's model, with the layers' calculated optical permittivities. That leaves a lone hole at its nearest interface, with the thick layer on each side going on for ever, and with any layer of under 8.5 Å between them as it is. No layer has free carriers. That model has 0.9 Å of vacuum on each side of the monolayer, which best fitted the calculated potential about holes in such stacks. The defect has the lowest form that a search found near its site, from starts that were built by rule or proposed by learned potentials. It's named as it was built, and its bonds show what it became. Only a few of the added and near atoms have a hole. Most near ones were picked for a bond to an added atom or for the largest change of their potential in our DFT code, so they aren't typical. Each charge has the spin that a search for lower electronic states found in our DFT code, and keeps it with the hole. Of the charges that stayed at the defect, those given are up to three that HSE06 has lowest as the Fermi level crosses the gap of monolayer WS₂, with the one at its top, and the neutral one of a bare O vacancy. None under −4 was tried, and those over +4 only for some impurities and added protons. The defect's own images are removed by that model too, with static permittivities, and its cell is lined up with the clean stack at the far atoms. The PAW files are H, Hf_sv_GW, O, S_GW and W_sv_GW. VASP's warning from BRMIX comes once, as a charged cell's run starts from neutral atoms' densities, and is harmless there. Where mixing didn't settle, a run went on by direct minimisation, and any error from FEXCP is that first try's.", "known_errors": "Against measurements, this study's HSE06 values (r²SCAN's at metals) were off on average by 0.32 eV (28.4%) in 55 shifts of atoms at interfaces or defects (with the right sign in 50 of the 51 of 0.3 eV or more), 0.33 eV (12.1%) in 16 shifts between layers (with the right sign in 16 of the 16 of 0.3 eV or more) and 0.42 eV (42% of a typical shift of 1 eV) in 38 lines counted from another element's or from a metal's Fermi level. Our marks are 25% with nine right signs in ten for each of the first two groups, and 0.5 eV for the third. By those, the first misses. Without GeO₂'s values, whose miss led us to change Ge's PAW file, the first group was 0.29 eV (26.6%) off, and the first misses. 49 more measured values have no calculated one. A measured peak's assignment to a bonding is itself often inferred, and some were measured on another shell, as Ga's and Ge's 3d. Of the shifts in the first two groups, O's 12 were 0.50 eV (32.1%) off. As a test of the frozen core, HSE06's shifts between gas molecules were set against all-electron ΔSCF in PySCF: O 1s was, on average over 15 shifts, 0.02 eV (1%) off; Hf 4f was, on average over 3 shifts, 0.29 eV (21%) too large. In r²SCAN, a cell of twice the area moved six shifts in three clean stacks by up to 0.04 eV (4% of a shift of 1 eV), and a 4 × 4 mesh of k-points by up to 0.01. A shift between two layers includes this model's interface dipole. Its error can only be judged from the band offsets, which have the functional's own error too. Over this study's defects the size checks average 0.02, 0.03 and 0.07 eV at charges 0, ±1 and ±2 (about 9, 3 and 6% of the initial-state changes), though far-reaching forms have none. At ±3 and ±4, where few have one, the correction for the defect's images averages 0.4 eV (25%). No higher charge has one, so those are the least sure. ", "notes": ["With the defect in charge +1, O121 lies 1.3 Å from its own site in the clean stack.", "No value is given where the hole pulls an empty level under the filled ones, and draws electrons into it, which sudden photoemission need not do. That is so in PBEsol for O121 in charge +1."], "conventions": "A shift is positive where the binding energy is higher, and counts from a layer's mean line in the clean stack: O 1s and Hf 4f from that of the amorphous HfO₂. A mean line is that of the layer's regular inner atoms, with their mean initial state and the mean screening of up to three of them. A shift's initial-state part is that of the core's Kohn–Sham level in the ground state, and its final-state part is the rest, which comes from how the hole is screened. Each binding energy is calculated as a difference from the same line in a gas, and put on an absolute scale by the measured O 1s at 539.9 eV in H₂O (as given in Huang, J. Chem. Theory Comput., 20, 7990, 2024). A shift uses no measured value. The valence edge of monolayer WS₂ is the lone sheet's, at the layer's middle in the clean stack, in each functional's own bands, and a crystal's includes spin–orbit coupling. Its distance from this cell's last filled level is our DFT code's, with r²SCAN's for PBEsol. A measurement from the Fermi level is higher by that level's height over the edge. An IAO charge is an atom's charge in our DFT code's intrinsic atomic orbitals, in HSE06, without the hole. Atoms keep their numbers in the clean stack. A depth counts from the plane that divides two layers, which an interface's own atoms can lie on either side of. Interface 1 is monolayer WS₂ under amorphous HfO₂. Interface 2 is monolayer WS₂ over amorphous HfO₂. Added atoms follow the last. A change is an atom's binding energy with the defect, less its own in the clean stack. Places in Å count from the defect's centre, with z across the layers. A size check is what a cell of twice the area, relaxed again, would add to a line's initial-state part, going by the potential at that atom in our DFT code's HSE06. The values don't include it.", "mean_lines_of_the_clean_stack": [{"line": "Hf 4f", "layer": "amorphous HfO₂", "inner_atoms": 26, "of_which_a_hole_counts_in_the_mean": 3, "shift_eV": "the zero", "Hf 4f binding energy from the valence edge of monolayer WS₂, less that of gaseous HfF₄ from the vacuum, eV": {"HSE06": -10.35, "r²SCAN": -10.0, "PBEsol": -9.82}, "standard_deviation_of_their_initial_state_shifts_in_PBEsol_eV": 0.25, "slope_of_the_layer's_initial_state_shifts_along_z_in_PBEsol_eV_per_nm": 0.07, "part of the line that is screening by the other layers, in the continuum model, eV": 0.0}, {"line": "O 1s", "layer": "amorphous HfO₂", "inner_atoms": 63, "of_which_a_hole_counts_in_the_mean": 3, "shift_eV": "the zero", "O 1s binding energy from the valence edge of monolayer WS₂, eV": {"HSE06": 528.76, "r²SCAN": 529.04, "PBEsol": 529.35}, "standard_deviation_of_their_initial_state_shifts_in_PBEsol_eV": 0.26, "slope_of_the_layer's_initial_state_shifts_along_z_in_PBEsol_eV_per_nm": 0.07, "part of the line that is screening by the other layers, in the continuum model, eV": 0.0}], "the_same_atoms_in_the_clean_stack": [{"atom": "O121", "place": "1.4 Å into the amorphous HfO₂ from interface 1", "bonds_angstrom": {"H194": 0.969, "Hf79": 1.925}, "bond_angles_degrees": [124], "iao_charge": -0.77, "O 1s shift, eV": {"HSE06": 0.09, "r²SCAN": 0.14, "PBEsol": 0.03}, "parts_of_PBEsol's_shift_eV": {"initial_state": -0.54, "final_state": 0.57}}, {"atom": "Hf77", "place": "2.1 Å into the amorphous HfO₂ from interface 1", "bonds_angstrom": {"O183": 1.988, "O138": 1.995, "O168": 2.055, "O95": 2.098, "O139": 2.11}, "iao_charge": 1.57, "Hf 4f shift, eV": {"HSE06": -0.2, "r²SCAN": -0.2, "PBEsol": -0.17}, "parts_of_PBEsol's_shift_eV": {"initial_state": -0.18, "final_state": 0.01}}, {"atom": "O120", "place": "3.4 Å into the amorphous HfO₂ from interface 1", "bonds_angstrom": {"Hf88": 2.105, "Hf59": 2.126, "Hf53": 2.194, "Hf79": 2.705}, "iao_charge": -0.81, "O 1s shift, eV": {"HSE06": -0.32, "r²SCAN": -0.32, "PBEsol": -0.3}, "parts_of_PBEsol's_shift_eV": {"initial_state": -0.23, "final_state": -0.07}}], "with_the_defect": [{"charge": "+1", "net_spin_moment_mu_B": 0, "Fermi levels at which our DFT code's HSE06 has it lowest of the charges that stayed at the defect, in eV over the valence edge of monolayer WS₂ where that layer comes nearest, in a gap of 2.07 eV": [0.0, 0.44], "place": "2.5 Å into the amorphous HfO₂ from interface 1", "new_bonds_angstrom": {"Hf52–O143": 2.46, "Hf58–O159": 2.54, "O120–O121": 1.44}, "atoms_with_a_hole": [{"atom": "O121", "which": "0.0 Å from the defect's centre", "place": "2.5 Å into the amorphous HfO₂ from interface 1", "bonds_angstrom": {"O120": 1.44, "Hf79": 2.025}, "bond_angles_degrees": [107], "iao_charge": -0.44, "O 1s shift, eV": {"HSE06": 1.87, "r²SCAN": 1.72}, "change_eV": {"HSE06": 1.78, "r²SCAN": 1.58}, "size_check_eV": -0.05}, {"atom": "Hf77", "which": "3.2 Å from the defect's centre", "place": "2.1 Å into the amorphous HfO₂ from interface 1", "bonds_angstrom": {"O183": 1.968, "O138": 1.992, "O168": 2.068, "O139": 2.101, "O95": 2.114}, "iao_charge": 1.58, "Hf 4f shift, eV": {"HSE06": -0.12, "r²SCAN": -0.13, "PBEsol": -0.11}, "parts_of_PBEsol's_shift_eV": {"initial_state": -0.11, "final_state": 0.0}, "change_eV": {"HSE06": 0.08, "r²SCAN": 0.07, "PBEsol": 0.06}, "parts_of_PBEsol's_change_eV": {"initial_state": 0.08, "final_state": -0.02}, "size_check_eV": 0.0}, {"atom": "O120", "which": "1.4 Å from the defect's centre", "place": "3.2 Å into the amorphous HfO₂ from interface 1", "bonds_angstrom": {"O121": 1.44, "Hf88": 2.297, "Hf59": 2.306, "Hf53": 2.321}, "iao_charge": -0.43, "O 1s shift, eV": {"HSE06": 2.8, "r²SCAN": 2.72, "PBEsol": 2.61}, "parts_of_PBEsol's_shift_eV": {"initial_state": 2.58, "final_state": 0.03}, "change_eV": {"HSE06": 3.12, "r²SCAN": 3.04, "PBEsol": 2.91}, "parts_of_PBEsol's_change_eV": {"initial_state": 2.81, "final_state": 0.1}, "size_check_eV": -0.05}], "near_atoms_angstrom": {"O121": [0.0, 0.0, 0.0], "O120": [0.59, -1.07, 0.77], "Hf79": [0.49, 1.74, 0.92], "O183": [-1.56, -1.86, -0.99], "O167": [2.32, 0.88, 0.86], "O100": [-0.21, 0.74, 2.61], "Hf53": [-0.31, -3.04, -0.07], "O141": [-1.45, 2.54, 0.99], "Hf77": [-3.08, -0.77, -0.39], "Hf59": [2.88, -1.11, 0.97], "Hf88": [0.02, -1.34, 2.97], "O138": [-3.01, 1.11, -1.04], "O168": [-3.09, 0.09, 1.49], "H191": [2.29, -2.09, -1.5], "O155": [2.25, -2.65, -0.71], "O110": [-0.83, -2.94, 1.83], "O170": [0.79, 3.48, -0.19]}, "PBEsol's initial-state changes of the near atoms' lines, with no hole, eV": {"O121 1s": 2.01, "O120 1s": 2.81, "Hf79 4f": 0.22, "O183 1s": -0.14, "O167 1s": 0.27, "O100 1s": 0.28, "Hf53 4f": 0.08, "O141 1s": 0.3, "Hf77 4f": 0.08, "Hf59 4f": 0.29, "Hf88 4f": 0.41, "O138 1s": 0.18, "O168 1s": 0.12, "O155 1s": 0.0, "O110 1s": 0.21, "O170 1s": 0.35}}, {"charge": "−1", "net_spin_moment_mu_B": 0, "Fermi levels at which our DFT code's HSE06 has it lowest of the charges that stayed at the defect, in eV over the valence edge of monolayer WS₂ where that layer comes nearest, in a gap of 2.07 eV": [0.44, 2.07], "place": "2.0 Å into the amorphous HfO₂ from interface 1", "new_bonds_angstrom": {"Hf52–O143": 2.26, "Hf58–O159": 2.49, "Hf63–O168": 2.79, "Hf77–O121": 2.07}, "atoms_with_a_hole": [{"atom": "O121", "which": "0.0 Å from the defect's centre", "place": "2.0 Å into the amorphous HfO₂ from interface 1", "bonds_angstrom": {"Hf79": 1.886, "Hf77": 2.067}, "bond_angles_degrees": [144], "iao_charge": -0.73, "O 1s shift, eV": {"HSE06": -1.46, "r²SCAN": -1.39, "PBEsol": -1.34}, "parts_of_PBEsol's_shift_eV": {"initial_state": -1.25, "final_state": -0.09}, "change_eV": {"HSE06": -1.55, "r²SCAN": -1.53, "PBEsol": -1.37}, "parts_of_PBEsol's_change_eV": {"initial_state": -0.71, "final_state": -0.66}, "size_check_eV": -0.02}, {"atom": "Hf77", "which": "2.1 Å from the defect's centre", "place": "2.0 Å into the amorphous HfO₂ from interface 1", "bonds_angstrom": {"O138": 2.018, "O183": 2.024, "O168": 2.065, "O121": 2.067, "O95": 2.229, "O139": 2.458}, "iao_charge": 1.57, "Hf 4f shift, eV": {"HSE06": -0.41, "r²SCAN": -0.4, "PBEsol": -0.35}, "parts_of_PBEsol's_shift_eV": {"initial_state": -0.33, "final_state": -0.02}, "change_eV": {"HSE06": -0.22, "r²SCAN": -0.19, "PBEsol": -0.18}, "parts_of_PBEsol's_change_eV": {"initial_state": -0.15, "final_state": -0.03}, "size_check_eV": -0.01}, {"atom": "O120", "which": "2.7 Å from the defect's centre", "place": "3.4 Å into the amorphous HfO₂ from interface 1", "bonds_angstrom": {"Hf88": 2.09, "Hf59": 2.129, "Hf53": 2.222, "Hf79": 2.695}, "iao_charge": -0.8, "O 1s shift, eV": {"HSE06": -0.57, "r²SCAN": -0.57, "PBEsol": -0.53}, "parts_of_PBEsol's_shift_eV": {"initial_state": -0.44, "final_state": -0.09}, "change_eV": {"HSE06": -0.26, "r²SCAN": -0.24, "PBEsol": -0.22}, "parts_of_PBEsol's_change_eV": {"initial_state": -0.2, "final_state": -0.02}, "size_check_eV": -0.04}], "near_atoms_angstrom": {"O121": [0.0, 0.0, 0.0], "Hf79": [1.22, 0.94, 1.09], "Hf77": [-1.79, -1.03, -0.01], "O183": [-0.49, -2.46, -0.6], "O138": [-2.39, 0.74, -0.76], "O141": [-0.56, 2.14, 1.54], "O120": [1.65, -1.71, 1.37], "O168": [-2.2, -0.27, 1.87], "O100": [0.7, 0.21, 2.95], "O170": [1.71, 2.89, 0.28], "Hf63": [-2.58, 2.14, 0.52], "O167": [3.2, 0.36, 1.19], "Hf58": [-1.23, 0.85, 3.24], "Hf53": [0.73, -3.51, 0.45], "S24": [-1.32, 0.76, -3.55], "Hf88": [0.98, -1.86, 3.34], "O95": [-2.65, -2.68, 1.22]}, "PBEsol's initial-state changes of the near atoms' lines, with no hole, eV": {"O121 1s": -0.71, "Hf79 4f": -0.38, "Hf77 4f": -0.15, "O183 1s": -0.72, "O138 1s": -0.41, "O141 1s": -0.24, "O120 1s": -0.2, "O168 1s": -0.19, "O100 1s": -0.14, "O170 1s": -0.24, "Hf63 4f": -0.33, "O167 1s": -0.16, "Hf58 4f": -0.06, "Hf53 4f": -0.45, "S24 2p": -0.08, "Hf88 4f": -0.13, "O95 1s": -0.2}}], "agreement_of_the_functionals_on_the_changes": {"margin": 0.1, "all methods": {"on_each_atom's_sign": {"agree": 5, "disagree": 0, "too_close_to_tell": 1}, "on_each_pair's_order": {"agree": 14, "disagree": 0, "too_close_to_tell": 1}}, "r²SCAN against HSE06": {"on_each_atom's_sign": {"agree": 5, "disagree": 0, "too_close_to_tell": 1}, "on_each_pair's_order": {"agree": 14, "disagree": 0, "too_close_to_tell": 1}, "mean_difference": -0.0367, "mean_absolute_difference_as_percent_of_the_mean_size": 5.1, "mean_absolute_difference_in_changes_between_atoms_as_percent_of_their_mean_size": 5.0}, "PBEsol against HSE06": {"on_each_atom's_sign": {"agree": 4, "disagree": 0, "too_close_to_tell": 1}, "on_each_pair's_order": {"agree": 9, "disagree": 0, "too_close_to_tell": 1}, "mean_difference": 0.006, "mean_absolute_difference_as_percent_of_the_mean_size": 9.4, "mean_absolute_difference_in_changes_between_atoms_as_percent_of_their_mean_size": 8.7}}, "median minutes for one hole on 32 CPUs, with each functional starting from the last one's orbitals": {"PBEsol": 4.8, "r²SCAN": 4.9, "HSE06": 27.1}, "run_times": ["single points of the ground state in VASP, in PBEsol, then r²SCAN, then HSE06, 3 runs (197 to 198 atoms): 2,035 to 2,594 s each on 32 vCPUs (AMD EPYC, Intel Xeon).", "single points with a core hole in VASP, in PBEsol, then r²SCAN, then HSE06, 15 runs (197 to 198 atoms): 1,378 to 3,392 s each on 32 vCPUs (AMD EPYC, Intel Xeon).", "single points with a core hole and no empty bands in VASP, from PBEsol's ground state, in PBEsol (197 atoms): 896 s on 32 vCPUs (AMD EPYC)."]}